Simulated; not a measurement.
{"formula": "CdIn2F8", "space_group": "C2/m", "property": "effective masses", "method": {"name": "r²SCAN without spin–orbit coupling or phonons, as the bare bands' conductivity masses, averaged over each edge's carriers at 300 K", "program": "The DFT code and BoltzTraP2 26.3.1", "known_error": "We have no test on bands as narrow as its holes', whose masses depend strongly on the functional, and whose real carriers often hop as small polarons, while in our tests the electrons' masses of 12 semiconductors were 8% off HSE06's."}, "notes": ["A carrier's mass is the harmonic mean over directions.", "The distance to the next band is the least at one k-point, among the states within 0.1 eV of the edge.", "Coordinates of k are in the reciprocal axes of the conventional cell.", "The remaining notes are on the crystal's structure and ground state.", "The gap of a halide in r²SCAN is typically 25 to 35% too narrow, by our tests."], "structure": {"cell": {"a": 8.874, "b": 6.705, "c": 5.402, "beta": 103.12}, "sites": [["Cd", "2a", 0, 0, 0], ["In", "4i", 0.3195, 0, 0.5569], ["F", "4i", 0.1877, 0, 0.8178], ["F", "4i", 0.4385, 0, 0.2636], ["F", "8j", 0.143, 0.1922, 0.3201]], "relaxed_in": "r²SCAN", "starting_structure": "a calculated one from the Alexandria database"}, "values": {"electron_mass_mₑ": 0.46, "electron_masses_by_direction_mₑ": {"at 6° from [10−1]": 0.42, "along b": 0.47, "at 22° from the normal to the ab plane": 0.49}, "electron_density_of_states_mass_mₑ": 0.46, "effective_density_of_conduction_states_at_300_K_per_cm3": 7.7e+18, "conduction_bottom_at": "Γ", "distance_to_the_next_conduction_band_eV": 4.0, "hole_mass_mₑ": 6.0, "hole_masses_by_direction_mₑ": {"at 7° from the normal to the bc plane": 3.5, "along b": 7.3, "at 7° from c": 13}, "hole_density_of_states_mass_mₑ": 8.8, "effective_density_of_valence_states_at_300_K_per_cm3": 6.5e+20, "valence_top_at": "near k = (0.15, 0, 0.32)", "distance_to_the_next_valence_band_eV": 0.25}, "ground_state": {"method": "r²SCAN", "program": "dft", "energy_above_hull_meV_per_atom": 38, "magnetic_order": "none"}, "run_times": {"this_property": ["r²SCAN single point with band energies, 2 runs (11 atoms, 64 k-points): 7 s (bands at 1 k-point) and 17 s (bands at 100 k-points) on 4 vCPUs (Intel Xeon).", "r²SCAN single point with band energies, 4 runs (11 atoms, 64 k-points): from 7 s (bands at 320 k-points) to 26 s (bands at 228 k-points) on 16 vCPUs, summing to 61 s.", "BoltzTraP2, band interpolation and Boltzmann transport (11 atoms, 5 bands, 582 irreducible k-points): 7 s on 4 vCPUs (Intel Xeon).", "Together these used 18 vCPU-minutes."]}}